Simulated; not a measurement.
{"formula": "La3NiRu", "space_group": "Pmmn", "property": "relaxed structure and formation energy", "method": {"name": "r²SCAN", "program": "dft", "known_error": "On alloys and other crystals with few anions or none in our tests, it missed measured formation enthalpies by 0.05 eV per atom and volumes by 1.5% on average. Its competing phases and elements may have used any of our builds. Put on one zero, their energies agreed within 0.13 meV per atom in nine of ten, but about one magnetic run in fifty ended in another state."}, "notes": ["A learned potential took the relaxation's first steps, and DFT finished it. No distortion of lower symmetry was looked for, except any that an order of spins or orbitals brings, so the crystal may be unstable against one.", "The hull is built from a list of measured and predicted phases of these elements, in the same method. Most of those were relaxed by a learned potential and then loosely by DFT, which in a few left the potential's cell as it was.", "In our tests the cohesive energies of 22 transition metals missed by 0.4 eV per atom on average, and a compound carries its elements' errors in proportion.", "The states at the Fermi level are averaged over about 0.1 eV.", "A label such as La1 counts that element's sites, in the structure's order.", "The formation energy is relative to double hcp La, ferromagnetic fcc Ni and hcp Ru.", "Our list of phases has no other structure of this formula, so none was compared."], "caution": "Some of these results are doubtful; see the notes after them.", "structure": {"origin_choice": 2, "cell": {"a": 3.926, "b": 10.012, "c": 6.633}, "sites": [["La", "2a", 0.25, 0.25, 0.2472], ["La", "4e", 0.25, 0.0662, 0.7394], ["Ni", "2b", 0.25, 0.75, 0.0689], ["Ru", "2b", 0.25, 0.75, 0.4661]], "relaxed_in": "r²SCAN", "before_relaxation": {"source": "a calculated one from the Alexandria database", "space_group": "Pmmn", "origin_choice": 2, "cell": {"a": 3.968, "b": 10.008, "c": 6.626}, "sites": [["La", "2a", 0.25, 0.25, 0.2478], ["La", "4e", 0.25, 0.0636, 0.7398], ["Ni", "2b", 0.25, 0.75, 0.0622], ["Ru", "2b", 0.25, 0.75, 0.4559]]}}, "values": {"formation_energy_eV_per_atom": -0.214, "energy_above_hull_meV_per_atom": 83, "cohesive_energy_eV_per_atom": 4.76, "band_gap_eV": 0.0, "states_at_fermi_level_per_eV_per_atom": 0.83, "unenhanced_sommerfeld_coefficient_mJ_per_K2_per_mol_of_atoms": 1.96, "density_g_per_cm3": 7.34, "volume_Å3_per_atom": 26.08, "magnetic_order": "ferromagnetic", "kind_of_order_is_decided_in_this_method": false, "net_moment_μB_per_formula_unit": 0.53, "dimensions_of_bonding": 3, "is_polar": false, "nearest_neighbours_Å": {"Ni–Ru": 2.63, "La–Ru": 2.73, "La–Ni": 2.87}, "neighbours": {"La1": "2 Ru at 2.73 Å, 2 Ni at 2.87 Å and 10 La at 3.73 to 3.93 Å", "La2": "3 Ni (2 at 2.98 and 1 at 3.85 Å), 3 Ru (2 at 3.02 and 1 at 3.65 Å) and 9 La at 3.68 to 3.96 Å", "Ni": "1 Ru at 2.63 Å and 8 La (2 at 2.87, 4 at 2.98 and 2 at 3.85 Å)", "Ru": "1 Ni at 2.63 Å and 8 La (2 at 2.73, 4 at 3.02 and 2 at 3.65 Å)"}, "shortest_distances_of_other_pairs_Å": {"Ni–Ni": 3.93, "Ru–Ru": 3.93}, "lowest_mixture_of_other_formulas": [{"formula": "La2Ru", "space_group": "Pnma", "share_of_atoms": 0.6, "formation_energy_eV_per_atom": -0.319, "structure_is_from": "OQMD"}, {"formula": "LaNi", "space_group": "Cmcm", "share_of_atoms": 0.4, "formation_energy_eV_per_atom": -0.264, "structure_is_from": "the Materials Project"}], "energy_above_that_mixture_meV_per_atom": 83}, "notes_on_the_results": {"notes": ["The magnetic order is undecided, since a rougher run with opposed spins, which are slight within the atomic spheres, ended near or below parallel spins and wasn't followed up. DFT often gives a metal weak moments that the real one lacks, so this one's may not be real."]}, "run_times": {"relaxation_and_ground_state": ["The learned potential PET-OMat, first guess at the structure, which DFT may not use (10 atoms): 8 s on 4 vCPUs (AMD EPYC).", "r²SCAN single point, 12 runs (10 atoms): from 13 s (120 k-points, light settings) to 79 s (120 k-points, spin-polarised, light settings) on 4 vCPUs (AMD EPYC), summing to 8.0 min.", "r²SCAN single point, 2 runs (10 atoms, spin-polarised): 28 s (336 k-points) and 29 s (120 k-points, light settings) on 16 vCPUs (AMD EPYC).", "r²SCAN relaxation, 2 runs (10 atoms): 18 s (336 k-points, 5 steps) and 36 s (168 k-points, spin-polarised, 7 steps) on 16 vCPUs (AMD EPYC).", "r²SCAN single point with band energies (10 atoms, 336 k-points, bands at 186 k-points, spin-polarised): 41 s on 16 vCPUs (AMD EPYC).", "Together these used 73 vCPU-minutes."]}}